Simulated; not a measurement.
{"formula": "Ni8Ga2Si", "space_group": "C2/m", "property": "orbital make-up of the electronic states", "method": {"name": "r²SCAN, with Löwdin's projections of the states", "program": "our DFT code", "known_error": "In our tests on 61 crystals, our DFT code and VASP agreed within 0.05 eV on a centre and 1 point on a share nine times in ten, but another choice of orbitals often changes a share by 10 to 60% of itself, and typically moves a centre by 0.1 eV, or by 0.3 for an early metal's d and 0.7 for a metal's p."}, "notes": ["Our DFT code projects the states on free atoms' orbitals, made orthogonal by Löwdin's method, and our own script averages over energy, so counts and shares are approximate.", "A shell's centre is the mean energy of the middle 80% of its filled states, over all its element's atoms, and its marks are the means around their 10% and 90% points. Its count includes its share of the bonds, so a formally empty shell has one too.", "Energies are from the Fermi level, and states are counted down to −12 eV, or −17 for Ga 4s, Ga 4p and Si 3p. A shell may have gaps between its marks, so its centre is a mean and needn't be a level. Weight in a distant band can pull a mark far out, and the centre too.", "Densities of states are of both spins, and are converged to about 5%, except beside narrow peaks and in dips. Those at the Fermi level are averaged over about 0.1 eV, so beside a steep edge they take in its tail.", "The rest of the states lies in shells that aren't named, such as most elements' outer s, or in no orbital, as between the atoms. Most metals' empty p shells aren't projected on, so their neighbours' counts and shares take in part of that weight."], "structure": {"cell": {"a": 12.551, "b": 3.638, "c": 5.482, "beta": 105.6}, "sites": [["Ni", "4i", 0.0897, 0, 0.449], ["Ni", "4i", 0.1737, 0, 0.916], ["Ni", "4i", 0.358, 0, 0.8103], ["Ni", "4i", 0.4615, 0, 0.2668], ["Ga", "4i", 0.2819, 0, 0.3458], ["Si", "2a", 0, 0, 0]], "relaxed_in": "r²SCAN", "starting_structure": "a calculated one from the Alexandria database"}, "values": {"filled_shells": {"Ni 3d": {"electrons_per_atom": 8.9, "centre_eV": -1.98, "lower_mark_eV": -3.9, "upper_mark_eV": -0.5}, "Ga 4s": {"electrons_per_atom": 1.2, "centre_eV": -7.77, "lower_mark_eV": -10.4, "upper_mark_eV": -3.6}, "Ga 4p": {"electrons_per_atom": 2.6, "centre_eV": -4.45, "lower_mark_eV": -8.4, "upper_mark_eV": -1.6}, "Si 3p": {"electrons_per_atom": 3.1, "centre_eV": -4.94, "lower_mark_eV": -7.0, "upper_mark_eV": -2.1}}, "states_at_the_fermi_level_per_eV_per_atom": 0.8, "mean_states_per_eV_per_atom_in_ranges_from_the_fermi_level": {"−1.5 to 0 eV": 1.81, "−0.3 to 0 eV": 1.13, "0 to 0.3 eV": 0.65, "0 to 1.5 eV": 0.43}, "shares_at_the_fermi_level_percent": {"Ni 3d": 82, "Ga 4p": 6, "Si 3p": 3, "Ga 4s": 1, "the rest": 7}, "states_at_the_fermi_level_per_eV_per_atom_of_its_element": {"Ni 3d": 0.91, "Ga 4s": 0.059, "Ga 4p": 0.26, "Si 3p": 0.28}}, "ground_state": {"method": "r²SCAN", "program": "our DFT code", "energy_above_hull_meV_per_atom": 70, "magnetic_order": "none"}, "notes_on_the_results": {"notes": ["Within 1.5 eV of the Fermi level the density of states, per eV and atom and averaged over about 0.1 eV, is highest (2.58) at −1.10 eV. Within 1.5 eV of the Fermi level it is lowest (0.26) at the upper end of that range."]}, "run_times": {"this_property": ["Our DFT code, r²SCAN single point with density of states (11 atoms, 700 k-points, 4,693-point k-mesh for the density of states): 87 s on 16 vCPUs (AMD EPYC)."]}}